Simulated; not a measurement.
{"property": "binding energies and charge levels of a defect pair", "host": "monoclinic HfO₂", "formula": "HfO2", "space_group": "P2_1/c", "defect": "Ca on a site of Hf next to Sn on a site of Hf", "symbol": "Ca_Hf–Sn_Hf", "method": "The defects' values and the gaps are calculated by DFT, and not measured. The main ones are the hybrid HSE06's, with PBE0's and r²SCAN's beside them where those were obtained. The program is the DFT code, a plane-wave PAW code, at 420 eV, with one mean-value k-point in each supercell. In every functional the cell is held at r²SCAN's lattice, and the host's sites and the distances between them are r²SCAN's. At each charge r²SCAN relaxed many starts in the small cell (sites, bonds made or broken, spins and random moves), and the best of those in the main cell. HSE06 then relaxed the best few at the charges that might be stable, with further starts where a carrier might settle on one atom. PBE0, whose gap is wider, relaxed HSE06's lowest states again. Charged cells have Kumagai and Oba's correction (Phys. Rev. B 89, 195205), by our own code, with the static permittivity. Band edges are the perfect crystal's in the same functional, a hybrid's from a coarse mesh plus r²SCAN's change to a fine one, and they aren't shifted to the measured gap. As a check of the size, r²SCAN's lowest structures were relaxed again in the large cell. There is no spin–orbit coupling, dispersion term or vibrational energy. Each run's spin is collinear and fixed. Open shells with no net spin were tried only on dangling bonds in a covalent crystal, or where some moments had turned over by themselves. Holes on separate anions were mostly tried only with parallel spins, so their net spin is undecided.", "known_error": "Against 60 measured levels of pairs, most of them in Si and none a deep one in an oxide, this method's HSE06 missed by 0.09 eV on average and by at most 0.42, so close levels or spins may be in the wrong order, and 14 of the 60 came out metastable or at or beyond a band's edge. Against 18 measured binding energies HSE06 missed by 0.21 eV on average and by at most 0.74, nearly always binding too strongly. Other functionals' values weren't checked against measurements. Levels in wide-gap oxides and nitrides are probably less sure, since they move with the share of exact exchange. The large cell moved about 95% of r²SCAN's levels and bindings by 0.09 eV or less, though it tends to move a layered host's further. Searching 61 defects again, with three times the random moves, found a lower state in HSE06 for 5 of them, by 0.2 to 0.5 eV, and at 7 of 183 stable charges.", "definitions": "The two parts are nearest neighbours of their kinds of site, and an interstitial lies beside its partner or on an atom beside it. A binding energy is the separate parts' energy less the pair's, so it's positive where they attract. At a fixed charge the parts share it in the cheapest way that their counted states allow, which may leave a hole (h⁺) or an electron (e⁻) to the crystal. At a given Fermi level each has its own stable charge, and electrons come and go at that level. A neutral defect is the lowest of its neutral state and its charged ones with their carriers given to the crystal, at the band's edge or self-trapped. Each charge has the lowest sites, shape and spin that were found for it, so a level may join states on unlike sites. Levels are thermodynamic. Stable charges, structures and unlabelled values are HSE06's. A level at or just beyond an edge is of a localised state, and may lie inside the real gap, above all where HSE06's is too narrow. Another functional's values are for the same charges, from its own valence band, and may lie outside its own gap. They're left out where no such state was obtained in it, or its lowest isn't counted. A state isn't counted if a carrier has over 30% of its weight spread on the far half of the atoms, so shallow, hydrogen-like levels are missing, and such a donor or acceptor shows as charged across the gap. Nor is one in which the host breaks down at an extreme charge, by joining its anions with more holes than the parts bring or by further atoms leaving their sites, though most that have a milder charge's shape do count, as do most pairs with v_O at +2. Such states weren't searched in full. A state's energy is its cell's less the perfect cell's, with its electrons exchanged at the valence band's top and no reservoir for its atoms. Its nearest atoms are in Å from its middle. An atom's moment is the spin in its share of the cell, which can be a neighbour's dangling bond's. A small v is a vacancy.", "notes_with_values_in_HSE06_unless_they_name_another_method": ["Some of these results are doubtful; see the notes after them."], "band_gap_eV": {"HSE06": 5.69, "PBE0": 6.45, "r2SCAN": 4.59}, "binding_energies": {"at_fixed_charge": [{"reaction": "Ca_Hf(0) + Sn_Hf(0) → Ca_Hf–Sn_Hf(0)", "binding_eV": {"HSE06": 0.32, "PBE0": 0.33, "r2SCAN": 0.29, "r2SCAN_in_the_large_cell": 0.29}}, {"reaction": "Ca_Hf(-2) + Sn_Hf(0) → Ca_Hf–Sn_Hf(-2)", "binding_eV": {"HSE06": 0.11, "PBE0": 0.12, "r2SCAN": 0.09, "r2SCAN_in_the_large_cell": 0.06}}, {"reaction": "Ca_Hf(-2) + Sn_Hf(-2) → Ca_Hf–Sn_Hf(-4)", "binding_eV": {"HSE06": -0.65, "PBE0": -0.65, "r2SCAN": -0.64, "r2SCAN_in_the_large_cell": -0.66}}], "by_fermi_level_in_HSE06": [{"fermi_level": "the host's own trapped hole's", "reaction": "Ca_Hf(0) + Sn_Hf(+1) + e⁻ → Ca_Hf–Sn_Hf(0)", "doubt": "Undecided, since in HSE06 it would move by -0.4 eV with the rearranged states that aren't counted.", "binding_eV": {"HSE06": 0.27}}, {"fermi_level": "mid-gap", "reaction": "Ca_Hf(-2) + Sn_Hf(0) → Ca_Hf–Sn_Hf(-2)", "binding_eV": {"HSE06": 0.11}}, {"fermi_level": "the conduction band's bottom", "reaction": "Ca_Hf(-2) + Sn_Hf(-2) → Ca_Hf–Sn_Hf(-4)", "binding_eV": {"HSE06": -0.65}}], "between_neutral_defects_in_HSE06": {"binding_eV": {"HSE06": 0.32}, "with_their_carriers_in_the_crystal": []}, "further_apart_in_r2SCAN": {"charge": -2, "about": "Some pairings beyond nearest neighbours, on the nearest pair's kinds of site, each relaxed once at its spin, with no search. A negative energy means that it's bound more strongly.", "pairings": [{"sites_apart_Å": 4.54, "energy_above_the_nearest_pair_eV": {"r2SCAN": 0.08}}]}}, "stable_charges_in_HSE06": [0, -2, -4], "charge_transition_levels": [{"transition": "(0/-2)", "above_valence_band_eV": {"HSE06": 1.32, "PBE0": 1.71, "r2SCAN": 0.5, "r2SCAN_in_the_large_cell": 0.52}, "below_conduction_band_in_HSE06_eV": 4.36}, {"transition": "(-2/-4)", "above_valence_band_eV": {"HSE06": 4.92, "PBE0": 5.32, "r2SCAN": 4.18, "r2SCAN_in_the_large_cell": 4.18}, "below_conduction_band_in_HSE06_eV": 0.77}], "levels_of_metastable_charges_between": [{"transition": "(0/-1)", "above_valence_band_eV": {"HSE06": 1.55, "r2SCAN": 0.55}, "below_conduction_band_in_HSE06_eV": 4.14}, {"transition": "(-1/-2)", "above_valence_band_eV": {"HSE06": 1.1, "r2SCAN": 0.45}, "below_conduction_band_in_HSE06_eV": 4.58}, {"transition": "(-2/-3)", "above_valence_band_eV": {"HSE06": 5.21, "r2SCAN": 4.43}, "below_conduction_band_in_HSE06_eV": 0.48}, {"transition": "(-3/-4)", "above_valence_band_eV": {"HSE06": 4.64, "r2SCAN": 3.92}, "below_conduction_band_in_HSE06_eV": 1.05}], "parts_alone": {"Ca_Hf": {"stable_charges_in_HSE06": [0, -2], "charge_transition_levels": [{"transition": "(0/-2)", "above_valence_band_eV": {"HSE06": 1.22, "PBE0": 1.6, "r2SCAN": 0.4, "r2SCAN_in_the_large_cell": 0.41}, "below_conduction_band_in_HSE06_eV": 4.47}], "levels_of_metastable_charges_between": [{"transition": "(0/-1)", "above_valence_band_eV": {"HSE06": 1.55, "PBE0": 1.93, "r2SCAN": 0.52, "r2SCAN_in_the_large_cell": 0.55}, "below_conduction_band_in_HSE06_eV": 4.13}, {"transition": "(-1/-2)", "above_valence_band_eV": {"HSE06": 0.89, "PBE0": 1.27, "r2SCAN": 0.27, "r2SCAN_in_the_large_cell": 0.26}, "below_conduction_band_in_HSE06_eV": 4.8}]}, "Sn_Hf": {"stable_charges_in_HSE06": [1, 0, -2], "charge_transition_levels": [{"transition": "(+1/0)", "above_valence_band_eV": {"HSE06": 0.16, "PBE0": 0.54}, "below_conduction_band_in_HSE06_eV": 5.53}, {"transition": "(0/-2)", "above_valence_band_eV": {"HSE06": 4.54, "PBE0": 4.94, "r2SCAN": 3.82, "r2SCAN_in_the_large_cell": 3.82}, "below_conduction_band_in_HSE06_eV": 1.15}], "levels_of_metastable_charges_between": [{"transition": "(0/-1)", "above_valence_band_eV": {"HSE06": 4.76, "PBE0": 5.17, "r2SCAN": 4.01, "r2SCAN_in_the_large_cell": 4.01}, "below_conduction_band_in_HSE06_eV": 0.92}, {"transition": "(-1/-2)", "above_valence_band_eV": {"HSE06": 4.31, "PBE0": 4.71, "r2SCAN": 3.62, "r2SCAN_in_the_large_cell": 3.63}, "below_conduction_band_in_HSE06_eV": 1.37}]}}, "states": [{"method": "HSE06", "charge": 0, "stable_for_fermi_levels_eV": [0.0, 1.32], "net_spin_μB": 0, "structure": "One O lies between the sites, with 1 O at 1.44 Å, 2 Hf at 2.23 to 2.57 Å and 1 Ca at 2.28 Å. One Ca lies on a 7-fold site of Hf, with 7 O at 2.20 to 2.37 Å. One Sn lies on a 7-fold site of Hf, with 6 O at 2.01 to 2.22 Å. A 3-fold site of O is empty, 1.30 Å from the O, 2.15 Å from the Ca and 2.29 Å from the Sn.", "energy_eV": {"HSE06": 23610.275}, "of_which_Kumagai_Oba_correction_eV": 0, "nearest_atoms": ["O 0.43 0.42 1.30", "Ca -0.67 -1.48 0.69", "Sn -0.28 0.89 -2.01", "O 0.37 -0.42 2.47", "O 1.43 1.77 -1.43", "O -0.89 2.29 -3.32", "O -1.67 -0.19 -0.98", "O 0.90 -0.69 -2.52", "Hf 2.30 1.27 0.43", "O 1.28 -2.43 1.04", "O -1.41 -2.92 -0.80", "O -1.36 -0.22 -3.58", "O -1.26 2.38 -0.69", "O -1.84 -2.97 1.98", "O -2.28 -0.15 1.81", "Hf -1.11 0.89 3.30", "O 1.14 2.87 0.98", "O 2.99 -0.23 1.74", "O 0.61 1.98 3.65", "O 3.29 -0.29 -0.86", "O -1.73 2.37 1.92"], "next_state_found": {"method": "HSE06", "higher_by_eV": {"HSE06": 0.15}, "net_spin_μB": 0, "structure": "One O lies between the sites, with 1 O at 1.44 Å, 2 Hf at 2.21 to 2.66 Å and 1 Ca at 2.27 Å. One Ca lies on a 7-fold site of Hf, with 7 O at 2.19 to 2.41 Å. One Sn lies on a 7-fold site of Hf, with 6 O at 1.97 to 2.14 Å. A 3-fold site of O is empty, 1.21 Å from the O, 2.16 Å from the Ca and 4.54 Å from the Sn."}}, {"method": "HSE06", "charge": -1, "stable_for_fermi_levels_eV": null, "net_spin_μB": 1, "structure": "One Ca lies on a 7-fold site of Hf, with 7 O at 2.18 to 2.44 Å. One Sn lies on a 7-fold site of Hf, with 6 O at 2.00 to 2.13 Å. Those two atoms are 3.95 Å apart. Its largest moments, in μB, are 0.49 on O and 0.48 on O.", "energy_eV": {"HSE06": 23611.821}, "of_which_Kumagai_Oba_correction_eV": 0.303}, {"method": "HSE06", "charge": -2, "stable_for_fermi_levels_eV": [1.32, 4.92], "net_spin_μB": 0, "structure": "One Ca lies on a 7-fold site of Hf, with 7 O at 2.20 to 2.43 Å. One Sn lies on a 7-fold site of Hf, with 6 O at 1.96 to 2.15 Å. Those two atoms are 3.87 Å apart.", "energy_eV": {"HSE06": 23612.923}, "of_which_Kumagai_Oba_correction_eV": 0.799, "nearest_atoms": ["Ca -1.41 1.30 0.25", "Sn 1.41 -1.30 -0.25", "O 0.49 0.20 0.61", "O -0.32 -2.33 -0.49", "O 2.11 -2.60 1.22", "O 0.68 -0.58 -2.10", "O 2.99 -0.14 -1.11", "O 2.51 -2.77 -1.37", "O -0.25 3.02 -0.49", "O -2.19 -0.20 -1.26", "O -0.65 2.05 2.29", "O -2.64 -0.27 1.51", "O -3.12 2.56 1.34", "O -2.66 2.49 -1.45", "O 2.78 -0.07 1.62"], "next_state_found": {"method": "HSE06", "higher_by_eV": {"HSE06": 0.07}, "net_spin_μB": 0, "structure": "One Ca lies on a 7-fold site of Hf, with 7 O at 2.19 to 2.41 Å. One Sn lies on a 7-fold site of Hf, with 7 O at 2.03 to 2.48 Å. Those two atoms are 3.41 Å apart."}}, {"method": "HSE06", "charge": -3, "stable_for_fermi_levels_eV": null, "net_spin_μB": 1, "structure": "One Ca lies on a 7-fold site of Hf, with 7 O at 2.21 to 2.38 Å. One Sn lies on a 7-fold site of Hf, with 7 O at 2.00 to 2.56 Å. Those two atoms are 3.20 Å apart. Its largest moments, in μB, are 0.42 on Sn.", "energy_eV": {"HSE06": 23618.129}, "of_which_Kumagai_Oba_correction_eV": 1.451}, {"method": "HSE06", "charge": -4, "stable_for_fermi_levels_eV": [4.92, 5.69], "net_spin_μB": 0, "structure": "One Ca lies on a 7-fold site of Hf, with 7 O at 2.16 to 2.51 Å. One Sn lies on a 7-fold site of Hf, with 6 O at 2.05 to 2.64 Å. Those two atoms are 3.77 Å apart.", "energy_eV": {"HSE06": 23622.766}, "of_which_Kumagai_Oba_correction_eV": 2.237, "nearest_atoms": ["Ca -1.34 1.30 0.22", "Sn 1.34 -1.30 -0.22", "O -0.55 -0.57 -0.50", "O 0.41 -3.09 0.50", "O 0.59 2.30 0.54", "O 0.81 -2.04 -2.28", "O -2.07 2.81 -1.30", "O -0.54 0.57 2.28", "O -2.52 2.89 1.47", "O -3.01 0.04 1.30", "O -2.66 0.13 -1.56", "O 2.39 0.29 1.44", "O 2.85 0.37 -1.50", "O 3.33 -2.62 -1.35", "O 2.84 -2.54 1.61"], "next_state_found": {"method": "HSE06", "higher_by_eV": {"HSE06": 0.11}, "net_spin_μB": 0, "structure": "One Ca lies on a 7-fold site of Hf, with 7 O at 2.20 to 2.43 Å. One Sn lies on a 7-fold site of Hf, with 7 O at 2.08 to 2.69 Å. Those two atoms are 3.17 Å apart."}}], "search": {"charges_tried": [-6, -5, -4, -3, -2, -1, 0, 1], "r2SCAN_relaxations_in_the_small_cell": 359, "r2SCAN_relaxations_in_the_main_cell": 43, "HSE06_relaxations": 35}, "host_crystal": {"lattice": "relaxed in r²SCAN", "primitive_cell_Å": ["5.1140 0.0000 -0.0063", "0.0000 5.1815 0.0000", "-0.8642 0.0000 5.2243"], "atoms_Å": ["Hf 0.8923 0.2168 1.5230", "Hf 3.3574 4.9648 3.6950", "Hf 3.7896 2.8075 1.0828", "Hf 0.4602 2.3740 4.1351", "O -0.1845 3.8465 2.7241", "O 4.4343 1.3350 2.4938", "O 4.0022 1.2557 5.1060", "O 0.2476 3.9258 0.1120", "O 1.6318 0.8613 3.4243", "O 2.6180 4.3202 1.7937", "O 2.1859 3.4521 4.4058", "O 2.0639 1.7294 0.8121"], "static_permittivity_in_r2SCAN_xx_yy_zz": [19.8, 18.3, 15.0], "supercells": {"small": {"atoms": 96, "nearest_image_Å": 10.6}, "main": {"atoms": 144, "nearest_image_Å": 12.4, "matrix": [[-1, 2, -1], [1, 2, 1], [2, -1, -1]], "k_point": [0.23, -0.23, -0.208]}, "large": {"atoms": 288, "nearest_image_Å": 15.9}}}, "notes_on_the_results": {"notes_with_values_in_HSE06_unless_they_name_another_method": ["Ca_Hf–Sn_Hf(0) has more of the host's atoms off their sites than at -2, so its further carriers may be held by the rearranged host as much as by the defect.", "Ca_Hf–Sn_Hf(-4) has more electrons than such parts usually hold, near the conduction band, so some may be the host's own.", "Ca_Hf–Sn_Hf(+1) has a state in which atoms of the host have joined or left their sites to take the further holes, which isn't counted. It would lie under the less positive charges for a Fermi level below 0.73 eV.", "Ca_Hf(0) has more of the host's atoms off their sites than at -2, so its further carriers may be held by the rearranged host as much as by the defect.", "Ca_Hf(+1) has a state in which atoms of the host have joined or left their sites to take the further holes, which isn't counted. It would lie under the less positive charges for a Fermi level below 0.74 eV.", "Ca_Hf(+2) has a state in which atoms of the host have joined or left their sites to take the further holes, which isn't counted. It would lie under the less positive charges for a Fermi level below 0.63 eV.", "In HSE06 the host traps a hole by itself, 0.10 eV from the band's edge, so a further one that a defect holds no more than 0.05 eV deeper isn't counted."]}, "run_times": ["search of many r²SCAN relaxations, four at a time, in the small cell, 11 runs (96 atoms): 891 to 3,121 s each on 16 vCPUs (AMD EPYC, Intel Xeon).", "r²SCAN relaxation, in the main cell, 45 runs: 70 to 668 s each on 8 vCPUs (AMD EPYC, Intel Xeon).", "HSE06 band edges, in the primitive cell (12 atoms): 17 s on 32 vCPUs (AMD EPYC).", "r²SCAN band edges, in the primitive cell, 2 runs (12 atoms): 8 to 42 s each on 32 vCPUs (AMD EPYC).", "HSE06 relaxation, in the main cell, 36 runs: 7 to 54 s each on one H100.", "r²SCAN relaxation, in the large cell: 94 s on 32 vCPUs (AMD EPYC).", "r²SCAN relaxation, in the large cell, 3 runs: 7 s each on one H100.", "PBE0 relaxation, in the main cell, 4 runs: 6 to 7 s each on one H100.", "PBE0 band edges, in the primitive cell (12 atoms): 15 s on 32 vCPUs (AMD EPYC)."]}